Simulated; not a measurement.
{"formula": "Y5Si3", "space_group": "I4/mcm", "property": "electric field gradients and quadrupole couplings", "method": {"name": "r²SCAN", "program": "dft", "known_error": "In our tests on 74 crystals, none a known magnet or with a U, 83 quadrupole couplings lay typically 10% from the measured ones, but small ones can be far off, and in four salts with nearly degenerate d orbitals Fe's Mössbauer splittings were mostly 1.6 to 3 times too large."}, "notes": ["The gradients are for atoms at rest. Vzz is the tensor's principal value of largest size. A site's number counts its element's sites in the structure's order.", "The gradients are those of the magnetic state, whose order, uneven filling of the orbitals or slight distortion can give a site a gradient or an asymmetry that the structure's symmetry forbids. Where it makes a site's atoms differ, the largest is given.", "The remaining notes are on the crystal's structure and ground state.", "r²SCAN can give a metal moments that are too large, or that the real one lacks, and can choose the wrong order."], "caution": "Some of these results are doubtful; see the notes after them.", "structure": {"cell": {"a": 11.4, "c": 5.974}, "sites": [["Y", "4b", 0, 0.5, 0.25], ["Y", "16k", 0.0818, 0.2116, 0], ["Si", "4a", 0, 0, 0.25], ["Si", "8h", 0.1588, 0.6588, 0]], "relaxed_in": "r²SCAN", "starting_structure": "a calculated one from the Alexandria database"}, "values": {"sites": {"Y1": {"Vzz_1e21_V_per_m2": 8.75, "asymmetry": 0.0}, "Y2": {"Vzz_1e21_V_per_m2": 3.67, "asymmetry": 0.93}, "Si1": {"Vzz_1e21_V_per_m2": 5.12, "asymmetry": 0.0, "Vzz_axis": "along c (towards a neighbouring Si)"}, "Si2": {"Vzz_1e21_V_per_m2": -3.05, "asymmetry": 0.78, "Vzz_axis": "at right angles to c"}}}, "ground_state": {"method": "r²SCAN", "program": "dft", "energy_above_hull_meV_per_atom": 73, "magnetic_order": "ferromagnetic"}, "notes_on_the_results": {"notes": ["By Löwdin's projections, Si1's p orbital along the axis of Vzz holds 0.87 electrons, and the two across it 1.15 each on average; Si2's p orbital along the axis of Vzz holds 1.16 electrons, and the two across it 1.09 each on average. These counts move charge from anions to cations, so they compare only between sites with like neighbours, and to about 0.03 electron. In our tests such counts followed large changes of a gradient, but not always those of about 10%.", "At Y1 and Y2, a coarser mesh of k-points may change the gradient by up to a quarter, or by 0.04 × 10²¹ V/m² where it is small.", "Where the asymmetry is near 1, Vzz's sign and axis say little.", "The remaining notes are on the crystal's structure and ground state.", "The crystal lies 73 meV per atom above another structure of this formula, one from the Materials Project in space group P6_3/mcm."]}, "run_times": {"this_property": ["r²SCAN single point with electric field gradients, 2 runs (16 atoms, spin-polarised): 3.8 min (320 k-points) and 7.5 min (648 k-points) on 16 vCPUs (AMD EPYC).", "r²SCAN single point (16 atoms, 320 k-points, spin-polarised): 4.2 min on 16 vCPUs (AMD EPYC).", "Together these used 4.1 vCPU-hours."]}}